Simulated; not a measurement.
{"formula": "Al2O3", "space_group": "Pna2_1", "property": "piezoelectric response", "method": {"name": "r²SCAN, from the Berry phases and stresses of strained cells, the Born charges and the vibrations at Γ, at 0 K", "program": "dft", "known_error": "In our tests of r²SCAN on three crystals like wurtzite, d₃₃ was 2 to 20% from the measured one, and a soft crystal's coefficients, or those whose electrons' and atoms' parts largely cancel, can be much further off."}, "notes": ["The coefficients are the independent ones of one domain, in Voigt's notation, with x along a and y in the plane of a and b. e is for a held strain, and d for a free crystal.", "The remaining notes are on the crystal's structure and ground state.", "A real form can lie above another if it is made at high pressure or temperature. DFT can also misrank two forms, as r²SCAN puts rutile above anatase, and hcp Co above bcc.", "The gap in r²SCAN is typically 20 to 30% too narrow, by our tests."], "structure": {"cell": {"a": 4.837, "b": 8.311, "c": 8.937}, "sites": [["Al", "4a", 0.1733, 0.0305, 0], ["Al", "4a", 0.1838, 0.66, 0.0098], ["Al", "4a", 0.1862, 0.346, 0.788], ["Al", "4a", 0.1771, 0.3476, 0.2007], ["O", "4a", 0.0206, 0.8243, 0.1288], ["O", "4a", 0.0214, 0.4881, 0.6353], ["O", "4a", 0.0186, 0.1685, 0.1411], ["O", "4a", 0.1566, 0.6686, 0.3742], ["O", "4a", 0.1568, 0.999, 0.4053], ["O", "4a", 0.1566, 0.3388, 0.3996]], "relaxed_in": "r²SCAN", "starting_structure": "a measured one from the Crystallography Open Database"}, "values": {"largest_longitudinal_e_C_per_m2": 0.96, "largest_longitudinal_d_pC_per_N": 3.3, "largest_shear_d_pC_per_N": 4.1, "size_of_hydrostatic_d_pC_per_N": 1.1, "largest_longitudinal_g_mV_m_per_N": 31.4, "largest_thickness_coupling_k2_percent": 2.3, "largest_shear_thickness_coupling_k2_percent": 1.9, "largest_clamped_film_e31f_C_per_m2": 0.68, "largest_harvesting_figure_GPa": 4.5, "e_C_per_m2": {"e15": 0.37, "e24": 0.07, "e31": -0.01, "e32": -0.35, "e33": 0.96}, "d_pC_per_N": {"d15": 4.1, "d24": 0.6, "d31": -0.3, "d32": -2.0, "d33": 3.3}, "elastic_constants_GPa": {"C11": 418, "C12": 163, "C13": 129, "C22": 372, "C23": 132, "C33": 378, "C44": 113, "C55": 90.7, "C66": 141}}, "ground_state": {"method": "r²SCAN", "program": "dft", "energy_above_hull_meV_per_atom": 24, "magnetic_order": "none"}, "notes_on_the_results": {"notes": ["The longitudinal e is largest in size along c, at +0.96 C/m². Of that, −0.06 comes from the electrons with the atoms held, and +1.02 from the atoms' shifts.", "A plate's most nearly longitudinal thickness vibration has a coupling k² of up to 2.3%, with the plate's normal along c. Along it, the static permittivity with the cell held is 11.5, and the stiffness against stretching is 378 GPa. A shear thickness vibration's k² is up to 1.9%, with the normal along (x, y, z) = (0.00, 0.61, 0.79).", "In a film that its substrate holds in the plane, the transverse coefficient e₃₁,f, which is the charge on its faces for a stretch in the plane, is up to 0.68 C/m² in size, with the film's normal along c. The harvesting figure e₃₁,f²/ε is up to 4.5 GPa, with the normal along c, where the film's relative permittivity is 11.8.", "In size, the largest longitudinal d is 3.3 pC/N, along c. The largest voltage coefficient g of a plate with electrodes on its faces, which is d over the free crystal's permittivity, both along its normal, is 31.4 mV m/N, along c. The largest shear coefficient of any cut is 4.1 pC/N in size, with the field along a, and the shear in a plane that contains the field. The hydrostatic coefficient, which is the polarisation that an equal pressure on all sides gives, is 1.1 pC/N in size. For a field along the polar axis, in whichever sense gives the larger result, the least of the three principal strain coefficients is −2.0 pC/N.", "The remaining notes are on the crystal's structure and ground state.", "The crystal lies 24 meV per atom above another structure of this formula, a measured one (COD 2300448) in space group R-3c."]}, "run_times": {"this_property": ["r²SCAN DFPT Γ-point phonons, permittivity and Born charges with their ground state (40 atoms, 24 k-points, 96-point k-mesh for the field's response in a reduced basis): 6.7 min on 16 vCPUs (AMD EPYC).", "r²SCAN single point with Berry-phase polarisation (40 atoms, 45 k-points): 63 s on 4 vCPUs (Intel Xeon).", "r²SCAN single point with Berry-phase polarisation, 6 runs (40 atoms, 45 k-points): 26 to 49 s each on 16 vCPUs, summing to 3.5 min.", "Together these used 2.8 vCPU-hours."]}}